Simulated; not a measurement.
{"formula": "Mg9Si5", "space_group": "P6_3/m", "property": "effective masses", "method": {"name": "r²SCAN without spin–orbit coupling or phonons, as the bare bands' conductivity masses, averaged over each edge's carriers at 300 K", "program": "The DFT code and BoltzTraP2 26.3.1", "known_error": "Our tests don't cover masses that fail their checks, or that are from a gap under 0.1 eV."}, "notes": ["Carrier masses, by BoltzTraP2 on the DFT code's bands in r²SCAN without spin–orbit coupling, whose gap is 0.06 eV. They are averaged over the carriers in all of a band edge's valleys at 300 K, with one relaxation time. The figures in these notes are only a guide, and aren't given as values."], "caution": "Some of these results are doubtful; see the notes after them.", "structure": {"cell": {"a": 7.141, "c": 12.287}, "sites": [["Mg", "6h", 0.3459, 0.0719, 0.25], ["Mg", "12i", 0.0843, 0.679, 0.0831], ["Si", "2c", "1/3", "2/3", 0.25], ["Si", "4e", 0, 0, 0.1007], ["Si", "4f", "1/3", "2/3", 0.5871]], "relaxed_in": "r²SCAN", "starting_structure": "a calculated one from the Materials Project"}, "values": {"electron_mass_mₑ": null, "hole_mass_mₑ": null}, "ground_state": {"method": "r²SCAN", "program": "dft", "energy_above_hull_meV_per_atom": 70, "magnetic_order": "none"}, "notes_on_the_results": {"notes": ["Electrons, whose edge lies at M: 0.22 mₑ in the ab plane and 0.25 along c, with a harmonic mean of 0.23. Their density-of-states mass, with all bands and valleys, is 0.48 mₑ. At the edge's own wavevector, the next band lies 0.31 eV higher. Among the states within 0.1 eV of the edge, that vertical distance falls to about 0.24 eV.", "Holes, whose edge lies at Γ: 1.03 mₑ in the ab plane and 0.11 along c, with a harmonic mean of 0.27. Their density-of-states mass, with all bands and valleys, is 0.47 mₑ. At the edge's own wavevector, the next band lies 0.48 eV lower. Among the states within 0.1 eV of the edge, that vertical distance falls to about 0.42 eV.", "With a gap under 0.1 eV the masses are unsure, since a slight error in the levels could close it, or change a light mass greatly.", "The remaining notes are on the crystal's structure and ground state.", "Learned potentials relaxed some other structures of this formula and put them higher, and DFT didn't calculate them, so one may still be lower.", "In r²SCAN, a gap as narrow as this crystal's is often half the real one, or less."]}, "run_times": {"this_property": ["r²SCAN single point with band energies, 6 runs (28 atoms, 75 k-points): from 10 s (bands at 24 k-points) to 72 s (bands at 320 k-points) on 16 vCPUs, summing to 5.1 min.", "BoltzTraP2, band interpolation and Boltzmann transport (28 atoms, 5 bands, 597 irreducible k-points): 20 s on 4 vCPUs (Intel Xeon).", "Together these used 83 vCPU-minutes."]}}